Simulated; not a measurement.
{"formula": "LiNbO3", "space_group": "R3c", "property": "point defect", "of": {"defect": "Cu on Nb's site"}, "method": {"name": "HSE06 supercell at one k-point, with the atoms relaxed from where r²SCAN left them after a search in PBEsol, and corrected for its size, with r²SCAN's changes of energy in a larger supercell of 190 atoms", "program": "VASP 6.6.1, with our DFT code for the band gap and the permittivities, and pydefect 0.10.1 for the correction", "known_error": "Twelve levels of V to Ni in five semiconductors, none an oxide or halide, lay 0.2 eV too near the valence band on average and up to 0.75; those tests had no larger supercell and no relaxation in the hybrid. This method failed a later check on 3d metals on a host atom's site, though it would have passed without the cases in Ge. It missed 10 of 29 measured levels, and we allowed at most a fifth. With each missed one put at a band edge, it was off by 22% of the gap on average, and a guess of mid-gap by 22%. That leaves out 16 more, which it hadn't settled or hadn't been run for. Of the 14 in hosts other than Ge it missed 1, and was off by 9%, against that guess's 22%."}, "notes": ["Charges from +4 to −4 were calculated, in a supercell of 80 atoms whose images lie 10.3 Å apart. There, at one mean-value k-point, away from Γ, VASP relaxed 62 defect structures with PBEsol, and then, with r²SCAN, the best at each charge that the defect held. A relaxation stops, often at its first step in the second functional, once it is predicted to gain under 4 meV more in the first or 8 meV in the second, and that gain is counted. One that runs out of steps may have up to 50 meV left. The size correction (after Kumagai and Oba) uses a static permittivity of 24 to 39 by axis.", "Where Cu has a partly filled d or f shell, its levels are less sure, since its starting structures and spins come from semilocal functionals, and a hybrid too can misplace such a shell.", "The remaining notes are on the crystal's structure and ground state.", "In a wide-gap oxide of Ti, V, Nb, Ta, Mo or W, the gap in r²SCAN is typically 0 to 15% below the measured edge of absorption, by our tests."], "caution": "Some of these results are doubtful; see the notes after them.", "structure": {"cell": {"a": 5.137, "c": 13.885}, "sites": [["Li", "6a", 0, 0, 0], ["Nb", "6a", 0, 0, 0.2178], ["O", "18b", 0.0448, 0.3436, 0.2808]], "relaxed_in": "r²SCAN", "starting_structure": "a measured one from the Crystallography Open Database"}, "values": {"host_band_gap_eV": 5.12, "stable_charges": [4, 3, 2, 1, -2, -3, -4], "further_charges_may_be_stable": true, "transition_levels": [{"charges": "+4/+3", "above_valence_band_eV": 0.94, "below_conduction_band_eV": 4.18}, {"charges": "+3/+2", "above_valence_band_eV": 0.97, "below_conduction_band_eV": 4.16}, {"charges": "+2/+1", "above_valence_band_eV": 1.07, "below_conduction_band_eV": 4.06}, {"charges": "+1/-2", "above_valence_band_eV": 1.7, "below_conduction_band_eV": 3.42}, {"charges": "-2/-3", "above_valence_band_eV": 2.13, "below_conduction_band_eV": 2.99}, {"charges": "-3/-4", "above_valence_band_eV": 4.19, "below_conduction_band_eV": 0.93}], "capture_of_a_carrier": {"charge_before": -2, "captures": "electron", "zero_phonon_line_eV": 2.99, "relaxation_energy_eV": 0.95, "mean_phonon_energy_meV": 81, "huang_rhys_factor": 11.7, "classical_barrier_to_nonradiative_capture_eV": 1.09, "emission_peak_if_radiative_eV": 2.04, "emission_width_at_300_K_eV": 0.68}}, "ground_state": {"method": "r²SCAN", "program": "our DFT code", "energy_above_hull_meV_per_atom": 0, "magnetic_order": "none"}, "notes_on_the_results": {"notes": ["VASP then relaxed the perfect cell and nine of the defect's structures in HSE06, on the same lattice. The perfect cell's atoms moved by up to 0.03 Å, which gained 0.18 eV, and the defect's structures were given the same moves beforehand. The valence-band top is the perfect cell's highest level, moved by r²SCAN's step from its k-point to the true top. The gap of 5.12 eV is HSE06's by our DFT code on r²SCAN's structure, plus the 0.09 eV by which relaxing widened it at the cell's k-point.", "With r²SCAN, VASP also relaxed the states that are stable or nearly so in a larger supercell, of 190 atoms whose images lie 13.7 Å apart, and corrected them likewise. That changed their energies by +0.21 eV at +4, +0.28 eV at +3, +0.04 eV at +2, −0.04 eV at +1, 0.00 eV at 0, −0.02 eV at −1, +0.04 eV at −2, +0.06 eV at −3 and +0.08 eV at −4. HSE06 wasn't run in that cell, and its energies at those charges are given the same changes.", "As the Fermi level rises through the gap, the defect's charge goes from +4 to +3, then +2, then +1, then −2, then −3, then −4. (+4/+3) lies 0.94 eV above the valence-band top and 4.18 eV below the conduction-band bottom. (+3/+2) lies 0.97 eV above the valence-band top and 4.16 eV below the conduction-band bottom. (+2/+1) lies 1.07 eV above the valence-band top and 4.06 eV below the conduction-band bottom. (+1/−2) lies 1.70 eV above the valence-band top and 3.42 eV below the conduction-band bottom. It takes more than one electron at once (negative U), and there the charge 0 lies 0.54 eV higher and −1 lies 0.14 eV higher. (−2/−3) lies 2.13 eV above the valence-band top and 2.99 eV below the conduction-band bottom. (−3/−4) lies 4.19 eV above the valence-band top and 0.93 eV below the conduction-band bottom.", "Counting from the valence-band top, the study from r²SCAN's energies, in HSE06's gap of 5.03 eV on r²SCAN's structure, has (+4/+2) at 0.84 eV; (+2/+1) at 1.33 eV; (+1/−2) at 1.55 eV; (−2/−3) at 2.65 eV; (−3/−4) at 3.82 eV.", "At a charge of −4, it has 6 O at 2.05 to 2.31 Å, where Nb had 6 O at 1.86 to 2.14 Å. At a charge of −3, with one unpaired electron and 76% of the atoms' spin on one Cu, it has 6 O at 1.97 to 2.27 Å, where Nb had 6 O at 1.86 to 2.14 Å. At a charge of −2, with two unpaired electrons and 53% of the atoms' spin on one Cu, it has 6 O at 1.95 to 2.06 Å, where Nb had 6 O at 1.86 to 2.14 Å. At a charge of +1, with one unpaired electron and 44% of the atoms' spin on one Cu, it has 6 O at 1.85 to 2.07 Å, where Nb had 6 O at 1.86 to 2.14 Å, and lies 0.5 Å off the site, and 2 O atoms have moved 0.7 to 0.9 Å off their sites, and two O have formed a bond of 1.31 Å. At a charge of +2, with two unpaired electrons and 64% of the atoms' spin on one Cu and one O, it has 6 O at 1.85 to 2.06 Å, where Nb had 6 O at 1.86 to 2.14 Å, and lies 0.6 Å off the site, and one O atom has moved 1.4 Å off its site, and two O have formed a bond of 1.29 Å.", "The defect's own relaxation in HSE06 gained 0.49 eV at +4, 0.16 eV at +3, 0.30 eV at +2, 0.58 eV at +1, 0.48 eV at 0, 0.05 eV at −1, 0.01 eV at −2, 0.03 eV at −3 and 0.10 eV at −4.", "At a charge of −2 the defect can capture an electron from the conduction-band bottom, which frees 2.99 eV. The atoms then move, by 1.6 amu^½ Å in mass-weighted distance, and give 0.95 eV to phonons, so the emission peaks at 2.04 eV. Of that relaxation, 0.39 eV is the correction for the cell's size, mostly for the ions' polarisation beyond it. The motion and its forces are only those within the cell. By the forces that set off that motion, the phonons' mean energy is 81 meV, and so the Huang–Rhys factor is 12. That makes the band 0.66 eV wide at half its height in the cold, and 0.68 eV at 300 K. The two states' parabolas cross 1.1 eV up, which is the classical barrier to capture without light. Any error in HSE06's gap passes into these energies. Stiff modes rule the phonons' mean energy, so the Huang–Rhys factor is a lower bound. This isn't the light of a transition within Cu's own d or f shells, which wasn't calculated. In our one test, HSE06 put the emission of C in GaN 0.6 eV too low.", "No charge more positive than +4 was calculated, though it may reach one, so a level may be missing. Each charge's spin was chosen at a k-point that splits degenerate levels, and in PBEsol unless another came close there, so a higher one may be the true one. Only the nearest neighbours are listed, so longer bonds may be left out.", "The charges +3 and +2 are stable by 0.05 eV at most, which is within this method's error, so they may not all be stable. In the study in r²SCAN, the last hole at a charge of +3 is bound hardly more deeply, if at all, than one that traps itself in the perfect crystal, which gains 0.73 eV with its self-interaction avoided. So it may belong or pass to the host, and that charge may not be stable. In such a compound of Nb, HSE06's gap may be too wide as well as too narrow, and the levels' depths err with it.", "The functionals r²SCAN and HSE06 agree that this defect can turn positive (a donor level) or negative (an acceptor level), but not on its charges: in r²SCAN it is stable at a charge of +4, +2, +1, −2, −3 and −4; in HSE06 at +4, +3, +2, +1, −2, −3 and −4. A level counts here however deep it is, and needn't dope the crystal. Further charges may be stable in each. The defect has no settled list of charges in DD-RSH-CAM. Of the levels that can be compared, (−2/−3) differs most: r²SCAN and HSE06 put it 53% and 42% of the way up their gaps, and differ by 11% of the gap. Levels that aren't settled in DD-RSH-CAM are left out of this comparison, and the functionals may differ more on those. These results aren't independent: each hybrid starts from r²SCAN's structures and spins and tries no other charge, and r²SCAN takes HSE06's band edges."]}, "run_times": {"this_property": ["Our DFT code, r²SCAN single point (10 atoms, 108 k-points): 6 s on 4 vCPUs (AMD EPYC).", "Our DFT code, HSE06 single point with band energies (10 atoms, 4×4×4 k-mesh, bands at 5 k-points): 23 s on 16 vCPUs (AMD EPYC).", "Our DFT code, r²SCAN single point with band energies (10 atoms, 6×6×6 k-mesh, bands at 4 k-points): 8 s on 4 vCPUs (AMD EPYC).", "Our DFT code, r²SCAN DFPT Γ-point phonons, permittivity and Born charges with their ground state (10 atoms, 108 k-points, further k-points of its own for the field's response): 26 s on 4 vCPUs (AMD EPYC 9R45).", "pydefect, finite-size charge corrections, 79 runs: 1 to 4 s each on 4 vCPUs, summing to 3.0 min.", "Its runs, timed or not, include those on the perfect crystal, and the semilocal search for the defect's structures."]}}